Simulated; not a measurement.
{"formula": "Sr4ScMoO8", "space_group": "P2/m", "property": "band gap", "method": {"name": "HSE06, without phonons or spin–orbit coupling", "program": "dft", "known_error": "In our one test on a magnet of a 4d or 5d metal HSE06's gap was about 2 eV wider than the measured one, and in 44 magnetic insulators of 3d metals it missed by 0.7 eV on average."}, "notes": ["Those differ slightly, which adds to the error of any difference between the runs, and can by itself fail a check.", "Whether the gap is direct is judged in the zone of the magnetic cell, which is twice as large as the crystal's primitive cell and folds its bands.", "An atomic sphere holds only a third to three quarters of a 4d or 5d ion's spin.", "The remaining notes are on the crystal's structure and ground state.", "The gap in r²SCAN+U may be too narrow, but a U on Mo or W can also open a gap in a crystal that is really a metal.", "r²SCAN+U can choose the wrong magnetic order, or give one to a crystal that really has none.", "A U can give moments to a compound with one d electron that really has none, as it does the metal SrVO₃, and VO₂, whose ions really pair.", "With a U, an order of the d orbitals can distort a crystal far more than it really does."], "caution": "Some of these results are doubtful; see the notes after them.", "structure": {"cell": {"a": 5.594, "b": 5.672, "c": 6.946, "beta": 113.46}, "sites": [["Sr", "2m", 0.3542, 0, 0.7046], ["Sr", "2n", 0.1491, 0.5, 0.2939], ["Sc", "1a", 0, 0, 0], ["Mo", "1e", 0.5, 0.5, 0], ["O", "2m", 0.1695, 0, 0.3297], ["O", "2n", 0.3419, 0.5, 0.6805], ["O", "4o", 0.2574, 0.2566, 0.9963]], "relaxed_in": "r²SCAN+U (U = 2.7 eV on Mo)", "starting_structure": "a guess, made by putting other elements into another crystal's structure, and relaxing or resizing it with learned potentials"}, "values": {"band_gap_eV": 1.07, "gap_type": "indirect", "least_direct_gap_eV": 1.13, "sizes_of_the_largest_moments_within_atomic_spheres_μB": {"Mo": 0.5}}, "ground_state": {"method": "r²SCAN+U", "program": "dft", "energy_above_hull_meV_per_atom": 7, "band_gap_eV": 0.76, "magnetic_order": "antiferromagnetic", "kind_of_order_is_decided_in_this_method": false}, "notes_on_the_results": {"notes": ["HSE06 can hold up moments and open a false gap in a compound of a 4d or 5d metal that is really a metal, as many ruthenates and molybdates are.", "The remaining notes are on the crystal's structure and ground state.", "The crystal's structure is within 0.1 Å of space group Cmmm.", "The crystal's relaxation began in space group Cmmm with 14 atoms in the primitive cell, and didn't keep that symmetry.", "The magnetic order is undecided, since the lowest states are too close to rank with confidence.", "The gap depends on the order: in r²SCAN+U and on the same k-points, another state, with a net moment of 1.0 μB per formula unit, has a gap that is 0.11 eV narrower."]}, "run_times": {"this_property": ["HSE06 single point with band energies (28 atoms, 18 k-points, bands at 7 k-points, spin-polarised): 94 s on 16 vCPUs (AMD EPYC).", "PBEsol+U single point, 2 runs (28 atoms, 8 k-points, spin-polarised): 14 to 16 s each on 4 vCPUs (AMD EPYC).", "PBEsol+U search for the lowest filling of the orbitals (28 atoms, 8 k-points, spin-polarised, light settings): 99 s on 4 vCPUs (AMD EPYC).", "HSE06 single point with band energies (28 atoms, 18 k-points, bands at 7 k-points, spin-polarised): 8.3 min on 16 vCPUs (AMD EPYC).", "Together these used 2.8 vCPU-hours."]}}